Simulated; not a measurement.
{"formula": "CuSn2TeS3", "space_group": "R-3m", "property": "Bader charges", "method": {"name": "r²SCAN+rVV10, with Bader's analysis of the density", "program": "our DFT code", "known_error": "In our tests on over 100 crystals, our DFT code's and VASP's mean charges of an element differed by 0.01 e in the median, and by about 0.3 e at most, in perchlorates, where our DFT code's match a calculation with all the electrons."}, "notes": ["Sites are numbered by element in the order of the structure's list, and are given only where an element's atoms differ by 0.05 e or more.", "A Bader charge is not an oxidation state: in a salt it's usually smaller, and in an alloy it also counts how the atoms share the space.", "Our own script averages the atoms' charges, and gives any maximum of the density on a bond between two like atoms of a non-metal or metalloid to those atoms.", "The values leave out spin–orbit coupling.", "The remaining notes are on the crystal's structure and ground state.", "r²SCAN+rVV10 puts Cu's and Ag's filled d levels too high, so such a compound's gap is typically 0.6 to 1.1 eV too narrow, and can close."], "structure": {"cell": {"a": 7.6, "c": 20.233}, "sites": [["Cu", "6c", 0, 0, 0.4336], ["Sn", "3a", 0, 0, 0], ["Sn", "9d", 0.5, 0, 0.5], ["Te", "6c", 0, 0, 0.2602], ["S", "18h", 0.1628, 0.8372, 0.0962]], "relaxed_in": "r²SCAN+rVV10", "starting_structure": "a calculated one from the Alexandria database"}, "values": {"mean_charges_e": {"Cu": 0.53, "Sn": 1.33, "Te": -0.46, "S": -0.91}, "charges_of_unlike_sites_e": {"Sn1": 1.11, "Sn2": 1.4}, "mean_basin_volumes_Å3": {"Cu": 14.4, "Sn": 18.0, "Te": 40.2, "S": 26.0}}, "ground_state": {"method": "r²SCAN+rVV10", "program": "our DFT code", "energy_above_hull_meV_per_atom": 51, "magnetic_order": "none"}, "run_times": {"this_property": ["Our DFT code, r²SCAN+rVV10 single point with Bader charges (14 atoms, 5×5×5 k-mesh): 32 s on 4 vCPUs (AMD EPYC)."]}}